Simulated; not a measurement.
{"formula": "Gd2Sc2BI5", "space_group": "C2/m", "property": "electric field gradients and quadrupole couplings", "method": {"name": "r²SCAN+rVV10", "program": "dft", "known_error": "In our tests on 74 crystals, none a known magnet or with a U, 83 quadrupole couplings lay typically 10% from the measured ones, but small ones can be far off, and in four salts with nearly degenerate d orbitals Fe's Mössbauer splittings were mostly 1.6 to 3 times too large."}, "notes": ["The gradients are for atoms at rest. Vzz is the tensor's principal value of largest size. A coupling is the size of eQVzz/h, for the isotope's tabulated quadrupole moment Q (Stone, IAEA, INDC(NDS)-0833, 2021). A site's number counts its element's sites in the structure's order.", "Spin–orbit coupling is left out, which can move the gradients at and beside Gd and I. In our tests it moved some heavy elements' by next to nothing, and Bi's in Bi₂Se₃ by over half.", "The gradient at Gd is less sure than the known error says: in our tests on three metals, Gd's was 0.4 to 1.6 times the measured one.", "The remaining notes are on the crystal's structure and ground state.", "r²SCAN+rVV10 can choose the wrong magnetic order, or give one to a crystal that really has none."], "caution": "Some of these results are doubtful; see the notes after them.", "structure": {"cell": {"a": 18.728, "b": 3.982, "c": 8.542, "beta": 103.11}, "sites": [["Gd", "4i", 0.5005, 0, 0.2006], ["Sc", "4i", 0.1282, 0, 0.064], ["B", "2a", 0, 0, 0], ["I", "2c", 0, 0, 0.5], ["I", "4i", 0.3298, 0, 0.1596], ["I", "4i", 0.3297, 0, 0.6739]], "relaxed_in": "r²SCAN+rVV10", "starting_structure": "a calculated one from the Open Quantum Materials Database"}, "values": {"sites": {"Gd": {"Vzz_1e21_V_per_m2": 11.4, "asymmetry": 0.63, "isotope": "155Gd", "quadrupole_coupling_size_MHz": 350, "highest_NQR_line_MHz": 186}, "Sc": {"Vzz_1e21_V_per_m2": -2.77, "asymmetry": 0.51, "isotope": "45Sc", "quadrupole_coupling_size_MHz": 14.7, "highest_NQR_line_MHz": 3.07}, "B": {"Vzz_1e21_V_per_m2": -0.44, "asymmetry": 0.54, "isotope": "11B", "quadrupole_coupling_size_MHz": 0.43, "highest_NQR_line_MHz": 0.225}, "I1": {"Vzz_1e21_V_per_m2": -19.5, "asymmetry": 0.66, "Vzz_axis": "at 90° to its shortest bond (to Gd)", "isotope": "127I", "quadrupole_coupling_size_MHz": 325, "highest_NQR_line_MHz": 90.8}, "I2": {"Vzz_1e21_V_per_m2": 9.77, "asymmetry": 0.52, "Vzz_axis": "at 53° to its shortest bond (to Sc)", "isotope": "127I", "quadrupole_coupling_size_MHz": 163, "highest_NQR_line_MHz": 46.5}, "I3": {"Vzz_1e21_V_per_m2": -7.75, "asymmetry": 0.9, "Vzz_axis": "at 75° to its shortest bond (to Sc)", "isotope": "127I", "quadrupole_coupling_size_MHz": 129, "highest_NQR_line_MHz": 34.6}}}, "ground_state": {"method": "r²SCAN+rVV10", "program": "dft", "energy_above_hull_meV_per_atom": 37, "magnetic_order": "antiferromagnetic"}, "notes_on_the_results": {"notes": ["By Löwdin's projections, I1's p orbital along the axis of Vzz holds 1.89 electrons, and the two across it 1.73 each on average; I2's p orbital along the axis of Vzz holds 1.73 electrons, and the two across it 1.80 each on average; I3's p orbital along the axis of Vzz holds 1.81 electrons, and the two across it 1.75 each on average. These counts move charge from anions to cations, so they compare only between sites with like neighbours, and to about 0.03 electron. In our tests an imbalance of under 0.2 electron followed the gradient poorly.", "The gradients are those of the magnetic state, whose order, uneven filling of the orbitals or slight distortion can give a site a gradient or an asymmetry that the structure's symmetry forbids. Where it makes a site's atoms differ, the largest is given. Vzz runs from −2.77 to −2.45 at Sc and from −0.44 to −0.26 at B. An NQR line leaves out the hyperfine field of that order, which would split it.", "Where the asymmetry is near 1, Vzz's sign and axis say little.", "The remaining notes are on the crystal's structure and ground state.", "In its magnetic order, a distortion shifts atoms by up to 0.03 Å, which is averaged out in the structure that is given.", "The ground state's band edges weren't searched for again with spin–orbit coupling, so its gap with that may be too wide.", "In r²SCAN+rVV10, a gap as narrow as this crystal's is often half the real one, or less."]}, "run_times": {"this_property": ["r²SCAN+rVV10 single point with electric field gradients (40 atoms, 120 k-points, spin-polarised): 22 min on 32 vCPUs (AMD EPYC).", "r²SCAN+rVV10 single point (40 atoms, 120 k-points, spin-polarised): 23 min on 32 vCPUs (AMD EPYC).", "Together these used 24 vCPU-hours."]}}